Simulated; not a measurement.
{"formula": "La3Cu3Sb4", "space_group": "I-43d", "property": "point defect", "of": {"defect": "La on Cu's site"}, "method": {"name": "HSE06 supercell at one k-point, with the atoms held where r²SCAN left them after a search in PBEsol, and corrected for its size", "program": "VASP 6.6.1, with our DFT code for the band gap and the permittivities, and pydefect 0.10.1 for the correction"}, "notes": ["Charges from +2 to −2 were calculated, in a supercell of 60 atoms whose images lie 9.9 Å apart. There, at one mean-value k-point, away from Γ, VASP relaxed 19 defect structures with PBEsol, and then, with r²SCAN, the best at each charge that the defect held. A relaxation stops, often at its first step in the second functional, once it is predicted to gain under 4 meV more in the first or 8 meV in the second, and that gain is counted. One that runs out of steps may have up to 50 meV left. The size correction (after Kumagai and Oba) uses a static permittivity of 25, from our DFT code's perturbation theory with r²SCAN. That functional gives this crystal a direct gap of only 0.43 eV, so the permittivity is a rough one, from a coarse k-mesh that avoids the points of high symmetry.", "Where La has a partly filled d or f shell, its levels are less sure, since its structures and spins come from semilocal functionals, and a hybrid too can misplace such a shell. Much of the conduction-band bottom lies on La, whose 4f levels r²SCAN misplaces, so the defect's levels are less sure than usual.", "Only the nearest neighbours are listed, so longer bonds may be left out."], "caution": "Some of these results are doubtful; see the notes after them.", "values": {"host_band_gap_eV": 0.54}, "structure": {"cell": {"a": 9.888}, "sites": [["La", "12a", 0.375, 0, 0.25], ["Cu", "12b", 0.875, 0, 0.25], ["Sb", "16c", 0.0779, 0.0779, 0.0779]], "relaxed_in": "r²SCAN", "starting_structure": "a calculated one from the Materials Project"}, "ground_state": {"method": "r²SCAN", "program": "our DFT code", "energy_above_hull_meV_per_atom": 0, "magnetic_order": "none"}, "notes_on_the_results": {"notes": ["VASP then ran HSE06 on four of the defect's structures and on the perfect cell, with the atoms held. Those are the states that were stable in r²SCAN or might become so, with any other spin that lay lowest in PBEsol but that neither of the two could hold, and the hybrid hasn't tested any other charge. The valence-band top is the perfect cell's highest level, moved by r²SCAN's step from its k-point to the true top, and the gap of 0.5 eV is HSE06's by our DFT code. These values leave out spin–orbit coupling, which narrows the ground state's gap by 0.10 eV.", "The study in r²SCAN has these doubts. At a charge of +1 the electron settles on La, whose empty 4f levels r²SCAN puts too low, so that charge's energy and levels aren't settled. Whether a charge more negative than +1 is stable isn't known, since that turns on an energy that this method can't give. The hybrid ran only on its structures, so a level beside a charge of +1 isn't settled here either.", "As the Fermi level rises through the gap, the defect's charge seems to go from +2 to +1, then 0. (+2/+1) isn't settled, and came out 0.40 eV above the valence-band top and 0.13 eV below the conduction-band bottom. (+1/0) isn't settled: at a charge of 0, a further electron may well be held like the one before it, but this method can't show by how much. It isn't known whether the defect can turn negative.", "Counting from the valence-band top, the study from r²SCAN's energies, in the same gap, has (+2/+1) at 0.38 eV; (+1/0) not settled. Not all of that study's levels are settled.", "At a charge of +2, it has 4 Sb at 2.97 to 3.00 Å and 4 La at 3.23 to 3.27 Å, where Cu had 4 Sb at 2.74 Å and 4 La at 3.03 Å. At a charge of +1, with one unpaired electron and 35% of the atoms' spin on one La, it has 4 Sb at 2.98 to 3.01 Å and 4 La at 3.16 to 3.19 Å, where Cu had 4 Sb at 2.74 Å and 4 La at 3.03 Å.", "These further numbers aren't settled. By HSE06's own states, at +2, +1, 0 and −1, (+1/0) lies 0.03 eV inside the conduction band.", "The remaining notes are on the crystal's structure and ground state.", "The ground state's band edges weren't searched for again with spin–orbit coupling, so its gap with that may be too wide.", "In r²SCAN, a gap as narrow as this crystal's is often half the real one, or less."], "on_the_method": {"known_error": "This sort of defect wasn't checked systematically, but donors' levels deeper than 0.1 eV were 0.3 eV from measured ones on average, and anion vacancies' 0.5 eV."}}, "run_times": {"this_property": ["Our DFT code, r²SCAN single point (20 atoms, 3×3×3 k-mesh): 12 s on 4 vCPUs (Intel Xeon 6975P-C).", "Our DFT code, HSE06 single point with band energies (20 atoms, 32 k-points, bands at 1 k-point): 5.2 min on 16 vCPUs (Intel Xeon).", "Our DFT code, r²SCAN single point with band energies (20 atoms, 4×4×4 k-mesh, bands at 4 k-points): 39 s on 4 vCPUs (Intel Xeon).", "Our DFT code, r²SCAN DFPT permittivity and Born charges with their ground state (20 atoms, 3×3×3 k-mesh): 15 min on 16 vCPUs (Intel Xeon).", "Our DFT code, r²SCAN DFPT Γ-point phonons with their ground state (20 atoms, 3×3×3 k-mesh): 24 min on 16 vCPUs (AMD EPYC).", "pydefect, finite-size charge corrections, 21 runs: 2 to 3 s each on 4 vCPUs (AMD EPYC), summing to 52 s.", "Its runs, timed or not, include those on the perfect crystal, and the semilocal search for the defect's structures."]}}